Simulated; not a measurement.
{"formula": "Rb2CuI3", "space_group": "C2/c", "property": "electric field gradients and quadrupole couplings", "method": {"name": "r²SCAN+rVV10", "program": "dft", "known_error": "In our tests on 74 crystals, 83 quadrupole couplings of various elements lay typically 10% from the measured ones, and within 25% four times in five, though small ones can be far off."}, "notes": ["The gradients are for atoms at rest. Vzz is the tensor's principal value of largest size. A coupling is the size of eQVzz/h, for the isotope's tabulated quadrupole moment Q (Stone, IAEA, INDC(NDS)-0833, 2021). A site's number counts its element's sites in the structure's order.", "Spin–orbit coupling is left out, which can move the gradients at and beside I. In our tests it moved some heavy elements' by next to nothing, and Bi's in Bi₂Se₃ by over half.", "The remaining notes are on the crystal's structure and ground state.", "r²SCAN binds monovalent Cu in halides too weakly against divalent Cu and the metal, by 0.3 to 0.5 eV for each Cu atom in our tests against measurement. So it makes the real CuCl, CuBr and CuI unstable, and halides with less Cu too stable.", "r²SCAN+rVV10 puts Cu's and Ag's filled d levels too high, so such a compound's gap is typically 1 to 2 eV too narrow, and can close."], "caution": "The crystal's structure or ground state is in some doubt; see the notes after the results.", "values": {"sites": {"Rb": {"Vzz_1e21_V_per_m2": 2.52, "asymmetry": 0.44, "isotope": "87Rb", "quadrupole_coupling_size_MHz": 8.14, "highest_NQR_line_MHz": 4.2}, "Cu": {"Vzz_1e21_V_per_m2": 8.49, "asymmetry": 0.08, "Vzz_axis": "at 89° to its shortest bond (to I)", "isotope": "63Cu", "quadrupole_coupling_size_MHz": 45.2, "highest_NQR_line_MHz": 22.6}, "I1": {"Vzz_1e21_V_per_m2": 23.0, "asymmetry": 0.27, "isotope": "127I", "quadrupole_coupling_size_MHz": 382, "highest_NQR_line_MHz": 113}, "I2": {"Vzz_1e21_V_per_m2": 21.6, "asymmetry": 0.08, "isotope": "127I", "quadrupole_coupling_size_MHz": 359, "highest_NQR_line_MHz": 108}}}, "structure": {"cell": {"a": 11.997, "b": 8.869, "c": 9.567, "beta": 111.87}, "sites": [["Rb", "8f", 0.1557, 0.2042, 0.155], ["Cu", "4e", 0, 0.5914, 0.25], ["I", "4e", 0, 0.8766, 0.25], ["I", "8f", 0.153, 0.4419, 0.4581]], "relaxed_in": "r²SCAN+rVV10", "starting_structure": "a calculated one from the Alexandria database"}, "ground_state": {"method": "r²SCAN+rVV10", "program": "dft", "energy_above_hull_meV_per_atom": 24, "magnetic_order": "none"}, "notes_on_the_results": {"notes": ["By Löwdin's projections, Cu's d orbitals hold 9.91 electrons, and dxy + dx²−y² − (dxz + dyz)/2 − dz² is −0.01, with z along the axis of Vzz. These counts move charge from anions to cations, so they compare only between sites with like neighbours, and to about 0.03 electron. A positive imbalance makes Vzz more positive, but uneven p orbitals, which aren't counted, often outweigh it.", "The remaining notes are on the crystal's structure and ground state.", "Another structure of this formula, one built by analogy with a form of Rb₂AgI₃, in space group Pnma, lies 10 meV per atom below the crystal."]}, "run_times": {"this_property": ["r²SCAN+rVV10 single point with electric field gradients (12 atoms, 96 k-points): 14 s on 16 vCPUs (Intel Xeon).", "r²SCAN+rVV10 single point (12 atoms, 96 k-points): 25 s on 16 vCPUs (Intel Xeon).", "Together these used 10 vCPU-minutes."]}}